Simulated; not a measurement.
{"series": "Binding of C₂H₇NO, to give Au(III) with n × ethanolamine, at a net charge of +3", "what_changes": "the number of ligands, n", "about": "These values are gathered from the members' own records, and the series may have further members that aren't given here. A pair of members is compared in the methods that have both. The methods disagree on it if two put it in opposite orders, each by more than any stated margin, and it's otherwise too close to tell if one is within that margin. Signs are counted likewise. A percentage is null where the mean size is within the margin. Agreement between methods doesn't show that they're right.", "quantities": [{"quantity": "log₁₀ K of binding, with 12 outer waters", "methods_and_checks": ["Single points in def2-TZVPD and SMD water, with any CCSD(T) in a local approximation (DLPNO) and near its basis limit, on B3LYP-D4's structures and vibrations of the lowest forms that a learned potential proposed, at 25 °C. Any CCSD(T) has ωB97M-V's outer waters. All methods share their arrangements, which scatter by about 6 kJ/mol a solute, so small differences between members may be chance. Against 553 binding constants that were measured, or follow from measured constants, ωB97M-V's values with 12 outer waters were 2.5 powers of ten off on average (50% of their mean size), with a mean error of +1.8. The other methods' average misses were: PBE0-D3(BJ) 3.3, r²SCAN-D4 2.9, CCSD(T) 2.5 (on 131). Between like-charged cases that differ only in the ion or the ligand, the 2741 changes were off by 67% of their measured mean size, and 92% of the 1754 of a power of ten or more had the right sign. Within one oxidation state, the 2708 changes were off by 67% of their measured mean size, and 92% of the 1736 of a power of ten or more had the right sign. The check of ωB97M-V, whose marks were 2 powers of ten, 50% and 85%, was missed."], "members": [{"member": "n = 1", "note": "[Au(H₂O)₄]³⁺ + C₂H₇NO ⇌ [Au(C₂H₇NO)(H₂O)₃]³⁺ + H₂O. Its record lists a doubt.", "ωB97M-V": 14.4, "PBE0-D3(BJ)": 14.3, "r²SCAN-D4": 12.9}, {"member": "n = 2", "note": "[Au(C₂H₇NO)(H₂O)₃]³⁺ + C₂H₇NO ⇌ [Au(C₂H₇NO)₂(H₂O)]³⁺ + 2 H₂O. Its record lists a doubt.", "ωB97M-V": 11.4, "PBE0-D3(BJ)": 11.9, "r²SCAN-D4": 9.9}], "agreement": {"margin": 0.5, "all methods": {"on_each_member's_sign": {"agree": 2, "disagree": 0}, "on_each_pair's_order": {"agree": 1, "disagree": 0}}, "PBE0-D3(BJ) against ωB97M-V": {"on_each_member's_sign": {"agree": 2, "disagree": 0}, "on_each_pair's_order": {"agree": 1, "disagree": 0}, "mean_difference": 0.2, "mean_absolute_difference_as_percent_of_the_mean_size": 2.3, "mean_absolute_difference_in_changes_between_members_as_percent_of_their_mean_size": 20.0}, "r²SCAN-D4 against ωB97M-V": {"on_each_member's_sign": {"agree": 2, "disagree": 0}, "on_each_pair's_order": {"agree": 1, "disagree": 0}, "mean_difference": -1.5, "mean_absolute_difference_as_percent_of_the_mean_size": 11.6, "mean_absolute_difference_in_changes_between_members_as_percent_of_their_mean_size": 0.0}}}, {"quantity": "log₁₀ K of binding, with no outer waters", "methods_and_checks": ["Single points in def2-TZVPD and SMD water, with any CCSD(T) in a local approximation (DLPNO) and near its basis limit, on B3LYP-D4's structures and vibrations of the lowest forms that a learned potential proposed, at 25 °C. Each species' form was chosen by ωB97M-V, allowing for outer waters, and so needn't be its lowest without them, or in another method. Against 553 binding constants that were measured, or follow from measured constants, ωB97M-V's values with no outer waters were 9.3 powers of ten off on average (185% of their mean size), with a mean error of +9.3. The other methods' average misses were: PBE0-D3(BJ) 10.0, r²SCAN-D4 10.1, LC-ωPBE-D3(BJ) 10.4, CCSD(T) 9.1 (on 188). Between like-charged cases that differ only in the ion or the ligand, the 2741 changes were off by 121% of their measured mean size, and 93% of the 1754 of a power of ten or more had the right sign. Within one oxidation state, the 2708 changes were off by 120% of their measured mean size, and 93% of the 1736 of a power of ten or more had the right sign. The check of ωB97M-V, whose marks were 2 powers of ten, 50% and 85%, was missed."], "members": [{"member": "n = 1", "note": "[Au(H₂O)₄]³⁺ + C₂H₇NO ⇌ [Au(C₂H₈NO)(OH)(H₂O)₂]³⁺ + H₂O. Its record lists a doubt.", "ωB97M-V": 27.7, "PBE0-D3(BJ)": 30.6, "r²SCAN-D4": 30.5, "LC-ωPBE-D3(BJ)": 29.0, "CCSD(T)": 29.8}, {"member": "n = 2", "note": "[Au(C₂H₈NO)(OH)(H₂O)₂]³⁺ + C₂H₇NO ⇌ [Au(C₂H₇NO)₂(H₂O)]³⁺ + 2 H₂O. Its record lists a doubt.", "ωB97M-V": 19.9, "PBE0-D3(BJ)": 20.4, "r²SCAN-D4": 19.4, "LC-ωPBE-D3(BJ)": 21.2, "CCSD(T)": 22.2}], "agreement": {"margin": 0.5, "all methods": {"on_each_member's_sign": {"agree": 2, "disagree": 0}, "on_each_pair's_order": {"agree": 1, "disagree": 0}}, "PBE0-D3(BJ) against ωB97M-V": {"on_each_member's_sign": {"agree": 2, "disagree": 0}, "on_each_pair's_order": {"agree": 1, "disagree": 0}, "mean_difference": 1.7, "mean_absolute_difference_as_percent_of_the_mean_size": 7.1, "mean_absolute_difference_in_changes_between_members_as_percent_of_their_mean_size": 30.8}, "r²SCAN-D4 against ωB97M-V": {"on_each_member's_sign": {"agree": 2, "disagree": 0}, "on_each_pair's_order": {"agree": 1, "disagree": 0}, "mean_difference": 1.15, "mean_absolute_difference_as_percent_of_the_mean_size": 6.9, "mean_absolute_difference_in_changes_between_members_as_percent_of_their_mean_size": 42.3}, "LC-ωPBE-D3(BJ) against ωB97M-V": {"on_each_member's_sign": {"agree": 2, "disagree": 0}, "on_each_pair's_order": {"agree": 1, "disagree": 0}, "mean_difference": 1.3, "mean_absolute_difference_as_percent_of_the_mean_size": 5.5, "mean_absolute_difference_in_changes_between_members_as_percent_of_their_mean_size": 0.0}, "CCSD(T) against ωB97M-V": {"on_each_member's_sign": {"agree": 2, "disagree": 0}, "on_each_pair's_order": {"agree": 1, "disagree": 0}, "mean_difference": 2.2, "mean_absolute_difference_as_percent_of_the_mean_size": 9.2, "mean_absolute_difference_in_changes_between_members_as_percent_of_their_mean_size": 2.6}}}, {"quantity": "the product's shortest bond from the centre to that ligand, in Å", "methods_and_checks": ["B3LYP-D4 in C-PCM water, with no outer waters. Each species' form was chosen by ωB97M-V, allowing for outer waters, and so needn't be its lowest without them, or in another method."], "members": [{"member": "n = 1", "note": "In [Au(C₂H₈NO)(OH)(H₂O)₂]³⁺.", "B3LYP-D4": 2.031}, {"member": "n = 2", "note": "In [Au(C₂H₇NO)₂(H₂O)]³⁺.", "B3LYP-D4": 2.037}]}]}